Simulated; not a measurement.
{"formula": "YbSe", "space_group": "Fm-3m", "property": "the elastic constants, and the bulk, shear and Young's moduli, in a hybrid", "method": {"name": "small strains in a hybrid, starting from the crystal as relaxed in PBE0", "program": "dft", "run_in": "PBE0", "as_run": ["The DFT code strained the relaxed crystal in PBE0. Its stresses aren't corrected for its coarse k-mesh, since r²SCAN may not hold this insulator's state."], "in_general": "The crystal is strained slightly along each independent direction, in the hybrid that relaxed it and its own magnetic order. Each cell's atoms are relaxed on a coarse k-mesh, and r²SCAN's change of stress on a fine one corrects for that, except in a magnetic or correlated insulator, or where a strain nearly closes r²SCAN's gap. The moduli are Hill's means at 0 K. The DFT code relaxes the crystal and each strained cell's atoms, and gives the stresses. Our own scripts combine them and fit the constants."}, "notes": ["The DFT code strained the relaxed crystal in PBE0. Its stresses aren't corrected for its coarse k-mesh, since r²SCAN may not hold this insulator's state."], "structure": {"cell": {"a": 5.962}, "sites": [["Yb", "4a", 0, 0, 0], ["Se", "4b", 0.5, 0.5, 0.5]], "relaxed_in": "PBE0", "starting_structure": "a measured one from the Crystallography Open Database"}, "values": {"bulk_modulus_in_GPa": 50, "shear_modulus_in_GPa": 37, "Young's_modulus_in_GPa": 88}, "notes_on_the_results": {"notes": ["Elastic constants in GPa (atoms relaxed under strains of about 1%): C₁₁ = 120, C₁₂ = 14.5, C₄₄ = 28.7.", "A polycrystal, by Hill's mean: bulk modulus 49.6 GPa, shear modulus 36.6 GPa, Young's modulus 88.2 GPa, Poisson's ratio 0.20."]}, "run_times": {"this_calculation": ["PBE0 relaxation in a fixed cell for the elastic constants, 3 runs (2 atoms, 1,024 k-points, 1 step): 40 s to 3.5 min each on 16 vCPUs (Intel Xeon), summing to 5.7 min."]}}